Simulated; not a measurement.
{"property": "adsorption energy", "adsorbate": "MgCp2", "adsorbate_name": "bis(cyclopentadienyl)magnesium", "adsorbate_formula": "C10H10Mg", "surface": "TiN(111), with a full layer of O in the places of the next N", "series": ["Adsorption of the compounds MCp2 on TiN(111), with a full layer of O in the places of the next N, changing the central atom M", "Adsorption of MgCp2 on TiN(111), changing how the surface is ended"], "definition": "The energy of the slab with one adsorbate, less those of the relaxed clean slab and the free adsorbate, so that a negative one means binding. It has no zero-point, thermal or spin–orbit term.", "method": "Plane-wave PAW DFT, with a dipole correction and Gaussian smearing of 0.2 eV, extrapolated to none. r²SCAN+rVV10 relaxed the slabs at a cutoff of 570 eV with a shifted 2×2 mesh, and their energies are single points with a shifted 3×3 mesh. rev-vdW-DF2 and vdW-DF2 each relaxed the lowest structure and its references again, with no search of its own (so a looser form may be lower in it) and with the slab scaled to its own lattice, at 510 eV (570 for vdW-DF2). The free adsorbate is in a box, at Γ with 0.01 eV of smearing, relaxed from a conformer that the learned potential OrbMol chose. The DFT code's cutoffs are the middle of a smooth edge, and its single points have its search for lower electronic states. The slab's runs have no spin.", "slab": "The slab was cut from the bulk crystal, with 7 atomic layers, of which 4 are Ti. The lowest 3 are held at the bulk's places. A held layer of O covers its back. Its cell has 48 Ti, 36 N and 24 O, and one adsorbate on one side, which is 1.08 per nm².", "search": "The learned potential PET-MAD with D3 and another learned potential proposed poses from 240 starts and 48 further moves. DFT took a few steps in 14 trials, and went on to relax 4. The search was for the whole molecule, and didn't look for its reactions, whose products may lie much lower. A further search with PET-MAD, from 80 more starts, let the molecule's ligands slip on its metal, and DFT's trials include its best whole poses. Starts were put in contact, so a barrier may lie between the gas and a structure here.", "known_errors": "This sort of face wasn't checked against measurements. On others r²SCAN+rVV10 mostly bound small adsorbates too strongly, with mean errors of 23% for atoms, radicals and CO on bare metals, 31% for other molecules there and 41% on bare conducting compounds. Against the RPA on its own structures, on Cu, Ru, Mo and TiN, r²SCAN+rVV10 bound molecules more strongly by 0.42 eV on average (44%, in 38 cases), and atoms and radicals by 0.45 eV (12%, in 17). rev-vdW-DF2 did so by 21% and 13%. In 70 random cases, two searches that were at least as thorough as this one differed by over 0.05 eV in five (by up to 1.2 eV, or about 50%), and in a sixth only one of them found a minimum with the molecule whole. So a lower structure is missed in a few per cent or more. In 25 cases, 1.3 to 2 times the area moved the energy by 0.02 eV on average (1%), and 0.19 at most. On ten metallic faces two more held layers moved CO's and O's energies by 0.06 eV on average (2%), and by 0.13 at most.", "notes": ["The full, ordered layer is an idealised ending."], "adsorption_energy_eV": {"r²SCAN+rVV10": -0.55, "rev-vdW-DF2": -0.45}, "log10_of_the_desorption_rate_per_s": {"about": "Only an estimate, which takes the binding energy for the barrier. Its prefactor of 1e16 per second is assumed, and could be off by two or three powers of ten. Each 0.1 eV of error in the energy is about another, and r²SCAN+rVV10 mostly binds too strongly, so the true rate is probably higher, and may lie outside the range. A reaction may come first.", "150 °C": {"r²SCAN+rVV10": 9, "range_over_the_functionals": [9, 11]}, "300 °C": {"r²SCAN+rVV10": 11, "range_over_the_functionals": [11, 12]}}, "in_r²SCAN+rVV10": {"geometry": {"about": "A bond here is a distance within 0.4 Å of the sum of two covalent radii, or 0.3 Å with H.", "binding": "No atom of it is within bonding distance of the surface, and it has no ordinary hydrogen bond.", "pair_that_comes_nearest_to_a_bond_ang": {"adsorbate C to surface Ti": 3.66}, "height_of_its_lowest_C_over_the_outermost_O_ang": 2.75, "largest_move_in_the_slab_but_for_H_ang": {"Ti": 0.04}, "shortest_distance_to_its_periodic_images_ang": 6.0}, "parts_of_the_energy_eV": {"straining_the_slab": 0.01, "straining_the_adsorbate": 0.0, "between_its_periodic_images_without_the_slab": 0.0, "joining_the_two_in_those_shapes": -0.56}, "rVV10's_term_within_the_whole_eV": -0.4, "bader_charges_e": {"net_on_the_adsorbate's_atoms": 0.07}, "dipole_of_the_free_adsorbate_debye": 0.0, "work_function_clean_and_covered_eV": [5.64, 5.32], "d_band_centre_of_the_clean_site_from_the_fermi_level_eV": {"Ti": 0.69}, "other_relaxed_structures": [{"binding": "No atom of it is within bonding distance of the surface, and it has no ordinary hydrogen bond.", "energy_from_the_same_zero_eV": -0.52}, {"binding": "5 of its C are each bonded to 1 Ti of the surface. Within the slab 3 Ti–N bonds opened.", "closest_bonds": ["adsorbate C (which had bonds to 2 C, 1 H and 1 Mg) to surface Ti (which had 3 N and 3 O among its neighbours), 2.49 Å", "adsorbate C (which had bonds to 2 C, 1 H and 1 Mg) to surface Ti (which had 3 N and 3 O among its neighbours), 2.49 Å"], "energy_from_the_same_zero_eV": -0.52}], "structure": {"about": "In Å, from the slab's nearest atom, with z along the outward normal.", "cell_ang": [[10.347, 0.0, 0.0], [-5.174, 8.961, 0.0], [0.0, 0.0, 30.0]], "adsorbate": ["Mg 2.78 -1.30 4.79", "C 1.85 -0.54 2.80", "C 1.67 -1.95 2.85", "C 2.96 -2.55 2.84", "C 3.92 -1.52 2.78", "C 3.24 -0.28 2.75", "H 1.06 0.19 2.78", "H 0.73 -2.47 2.87", "H 3.16 -3.61 2.84", "H 5.00 -1.65 2.73", "H 3.70 0.70 2.69", "C 2.60 -2.41 6.82", "C 3.89 -1.83 6.76", "C 3.73 -0.42 6.71", "C 2.34 -0.13 6.75", "C 1.64 -1.36 6.81", "H 2.38 -3.47 6.88", "H 4.83 -2.36 6.76", "H 4.53 0.31 6.68", "H 1.89 0.85 6.74", "H 0.57 -1.48 6.87"], "nearest_atoms_of_the_slab": ["O 0.00 0.00 0.00", "O 0.00 -2.99 0.00", "O 2.59 1.50 0.00", "O 2.59 -4.48 0.00", "O 5.18 -2.99 0.00", "O 2.59 -1.50 -0.03", "O 5.18 0.00 0.00", "Ti 3.46 0.01 -0.89", "Ti 3.46 -2.98 -0.91", "Ti 6.05 -1.49 -0.94", "O 5.18 2.99 0.00", "Ti 0.86 -1.48 -0.92", "O 7.76 -1.49 0.00"]}}, "as_the_other_functionals_relaxed_it": {"rev-vdW-DF2": {"lattice_longer_by_percent": 0.1, "distance_from_its_C_to_Ti_ang": 3.72}, "vdW-DF2": {"lattice_longer_by_percent": 2.5, "distance_from_its_C_to_Ti_ang": 3.61, "note": "Relaxed again without the adsorbate, its slab ended 0.02 eV below its first form in this functional, and its energies count from that lower one."}}, "orbital_levels_from_the_vacuum_eV": {"about": "An empty level within 1.2 eV of the vacuum is left out.", "r²SCAN+rVV10": {"free_adsorbate": {"highest_filled": -5.53}}}, "runs_below": "They are those on the slab with its adsorbate, and any that ran out of memory. The references' had like inputs, and are left out with their warnings. The first steps were stopped after six on purpose, which the DFT code can call a failure.", "run_times": ["relaxations with a learned potential, and not DFT (129 atoms): 51 s on one shared H100.", "search for poses with the learned potential PET-MAD-S 1.6.0 and D3, 2 runs (129 atoms): 1,063 to 1,349 s each on 16 vCPUs (AMD EPYC).", "r²SCAN+rVV10 first steps from several poses in the DFT code, 4 runs (129 atoms): 470 to 1,670 s each on 8 vCPUs (AMD EPYC, Intel Xeon).", "r²SCAN+rVV10 relaxation, 4 runs (129 atoms): 83 to 284 s each on 8 vCPUs (AMD EPYC).", "run in the DFT code that needed more memory, 2 runs: 558 to 812 s each on 8 vCPUs (AMD EPYC).", "r²SCAN+rVV10 single point (129 atoms): 795 s on 16 vCPUs (Intel Xeon).", "r²SCAN+rVV10 single point, 3 runs (129 atoms): 480 to 889 s each on 8 vCPUs (AMD EPYC, Intel Xeon).", "rev-vdW-DF2 relaxation (129 atoms): 788 s on 8 vCPUs (Intel Xeon).", "rev-vdW-DF2 single point (129 atoms): 291 s on 8 vCPUs (Intel Xeon).", "vdW-DF2 relaxation (129 atoms): 783 s on 8 vCPUs (AMD EPYC).", "vdW-DF2 single point (129 atoms): 136 s on 8 vCPUs (AMD EPYC)."]}